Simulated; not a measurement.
{"formula": "Cs3Rb3ZnCoO5", "space_group": "Cm", "property": "magnetic ground state among collinear orders", "method": {"name": "r²SCAN+U (U = 2.3 eV on Co)", "program": "dft", "known_error": "On oxides and halides with a U in our tests, it told rightly whether a magnet has a net moment or is an antiferromagnet in 158 of 184, missed measured ordered moments by 0.3 μB on average, and gave an order to 10 of 11 that really have none. Its competing phases and elements may have used any of our builds. Put on one zero, their energies agreed within 0.13 meV per atom in nine of ten, but about one magnetic run in fifty ended in another state."}, "notes": ["The moments are spins alone, and a site's is that within a sphere whose radius is about 0.4 of its atom's shortest bond.", "A label such as O1 counts that element's sites, in the structure's order.", "In our tests on oxides, the gap in r²SCAN with a U missed measured ones by 0.5 eV on average, and was about as often too wide as too narrow."], "caution": "Some of these results are doubtful; see the notes after them.", "structure": {"cell": {"a": 7.341, "b": 12.038, "c": 7.034, "beta": 95.87}, "sites": [["Cs", "2a", 0, 0, 0], ["Cs", "4b", 0.1264, 0.2955, 0.7894], ["Rb", "2a", 0.2673, 0, 0.6018], ["Rb", "4b", 0.1426, 0.2661, 0.3012], ["Zn", "2a", 0.8258, 0, 0.4876], ["Co", "2a", 0.4245, 0, 0.1381], ["O", "2a", 0.5743, 0, 0.3833], ["O", "4b", 0.341, 0.134, 0.0413], ["O", "4b", 0.4451, 0.3647, 0.5509]], "relaxed_in": "r²SCAN+U (U = 2.3 eV on Co)", "starting_structure": "a calculated one from the Open Quantum Materials Database"}, "values": {"magnetic_order": "ferromagnetic", "kind_of_order_is_decided_in_this_method": false, "net_moment_μB_per_formula_unit": 3.0, "magnetisation_T": 0.11, "site_moments_μB": {"Co": 2.35, "O1": 0.07, "O2": 0.16}, "list_of_orders": [{"order": "spins opposed in all of the Co–Co pairs at 7.03 Å and half at 7.05 Å", "energy_meV_per_magnetic_atom": -0.3}, {"order": "spins opposed in none of the Co–Co pairs at 7.03 Å and half at 7.05 Å", "energy_meV_per_magnetic_atom": -0.2}, {"order": "spins opposed in none of the Co–Co pairs at 7.03 Å and all at 7.05 Å", "energy_meV_per_magnetic_atom": -0.2}, {"order": "spins opposed in all of the Co–Co pairs at 7.03 Å and none at 7.05 Å", "energy_meV_per_magnetic_atom": -0.1}, {"order": "parallel spins", "energy_meV_per_magnetic_atom": 0}]}, "ground_state": {"method": "r²SCAN+U", "program": "dft", "energy_above_hull_meV_per_atom": 7}, "notes_on_the_results": {"notes": ["By their coarse meshes of k-points, the list's energies can be several meV off.", "The magnetic order is undecided, since the lowest states are too close to rank with confidence. One of them has opposed spins and no net moment, and the values are for another. The spins lie 7.0 Å or more apart and hardly couple, so they would be paramagnetic at all but the lowest temperatures.", "No state is clearly lower than this one, of those found from seven collinear starts. The list's distances and energies, per Co, are from rougher runs with fewer k-points, on the structure relaxed from parallel spins. With the full k-points, and relaxed only where that promised a gain, the best other state lies 0.3 meV per Co lower. That is so slight that parallel spins are shown by convention. The gap depends on the order: in r²SCAN+U and on the same k-points, another state, with opposed spins and no net moment, has a gap that is 0.11 eV wider. The list leaves out further states, from 0.0 up.", "The electrons with a U may settle in several states, and this is the lowest that a search found in this cell."]}}